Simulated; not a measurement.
{"formula": "VN", "space_group": "Fm-3m", "property": "the elastic constants, and the bulk, shear and Young's moduli", "method": {"name": "small strains, starting from the crystal as relaxed in vdW-DF3-opt2", "program": "VASP 6.6.1", "run_in": "vdW-DF3-opt2", "as_run": ["VASP strained the relaxed crystal, in vdW-DF3-opt2."], "in_general": "The cell is strained slightly along each independent direction, its atoms are relaxed, and the elastic constants are read from the stresses, in the ground state's own method and magnetic order. The moduli are Hill's means for a dense polycrystal at 0 K. They say how a perfect crystal gives at first, and nothing of when it yields or breaks. Our DFT code, VASP or ABINIT gives the forces and stresses, and our own scripts fit the constants to them. Outside our DFT code they also relax the atoms, and they correct VASP's stress for its cutoff."}, "notes": ["VASP strained the relaxed crystal, in vdW-DF3-opt2."], "structure": {"cell": {"a": 4.094}, "sites": [["V", "4a", 0, 0, 0], ["N", "4b", 0.5, 0.5, 0.5]], "relaxed_in": "vdW-DF3-opt2", "starting_structure": "a measured one from the Crystallography Open Database"}, "values": {"bulk_modulus_in_GPa": 333, "shear_modulus_in_GPa": 165, "Young's_modulus_in_GPa": 424}, "notes_on_the_results": {"notes": ["Elastic constants in GPa (atoms relaxed under strains of about 2%): C₁₁ = 656, C₁₂ = 171, C₄₄ = 127.", "A polycrystal, by Hill's mean: bulk modulus 333 GPa, shear modulus 165 GPa, Young's modulus 424 GPa, Poisson's ratio 0.29."]}, "run_times": {"this_calculation": ["The learned potential PET-OMat, finite-difference Hessian to precondition DFT's relaxation, 2 runs (2 atoms): 1 s each on 4 vCPUs (AMD EPYC).", "VASP, vdW-DF3-opt2 relaxation in a fixed cell for the elastic constants, 2 runs (2 atoms, 28×28×28 k-mesh, 1 step): 1.8 to 1.9 min each on 16 vCPUs (AMD EPYC).", "Together these used 60 vCPU-minutes."]}}